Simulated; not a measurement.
{"formula": "LiBaInBr4", "space_group": "P2_1/m", "property": "orbital make-up of the electronic states", "method": {"name": "r²SCAN+rVV10, with Löwdin's projections of the states", "program": "our DFT code", "known_error": "In our tests on 61 crystals, our DFT code and VASP agreed within 0.05 eV on a centre and 1 point on a share nine times in ten, but another choice of orbitals often changes a share by 10 to 60% of itself, and typically moves a centre by 0.1 eV, or by 0.3 for an early metal's d and 0.7 for a metal's p."}, "notes": ["Our DFT code projects the states on free atoms' orbitals, made orthogonal by Löwdin's method, and our own script averages over energy, so counts and shares are approximate.", "A shell's centre is the mean energy of the middle 80% of its filled states, over all its element's atoms, and its marks are the means around their 10% and 90% points. Its count includes its share of the bonds, so a formally empty shell has one too.", "Energies are from the valence-band top, and states are counted down to −17 eV. A shell may have gaps between its marks, so its centre is a mean and needn't be a level. Weight in a distant band can pull a mark far out, and the centre too.", "The shares of the highest filled and the lowest empty state are means over any states that are degenerate with them. Those within 0.3 eV can differ, since a flatter band nearby can outweigh that state.", "The rest of the states lies in shells that aren't named, such as most elements' outer s, or in no orbital, as between the atoms. Most metals' empty p shells aren't projected on, so their neighbours' counts and shares take in part of that weight.", "The empty d shell of Ba is projected on for the shares, and not for the counts.", "The d shell of Ba is wide enough to take in part of the neighbours' states, so its weight in the filled states can be too high.", "These states are calculated without spin–orbit coupling, which would split Ba 5p, Br 4p and In 5p.", "The remaining notes are on the crystal's structure and ground state.", "The gap of a halide in r²SCAN+rVV10 is typically 25 to 35% too narrow, by our tests."], "structure": {"cell": {"a": 6.837, "b": 7.212, "c": 9.436, "beta": 110.4}, "sites": [["Li", "2e", 0.2318, 0.25, 0.3044], ["Ba", "2e", 0.7235, 0.25, 0.924], ["In", "2e", 0.8098, 0.25, 0.4666], ["Br", "2e", 0.4123, 0.25, 0.5792], ["Br", "2e", 0.4353, 0.25, 0.1322], ["Br", "4f", -0.0171, 0.5061, 0.2158]], "relaxed_in": "r²SCAN+rVV10", "starting_structure": "a calculated one from the Alexandria database"}, "values": {"filled_shells": {"Ba 5p": {"electrons_per_atom": 6.0, "centre_eV": -12.14, "lower_mark_eV": -12.6, "upper_mark_eV": -12.0}, "In 5s": {"electrons_per_atom": 1.9, "centre_eV": -2.13, "lower_mark_eV": -4.1, "upper_mark_eV": -0.2}, "In 5p": {"electrons_per_atom": 0.8, "centre_eV": null, "lower_mark_eV": null, "upper_mark_eV": -1.6}, "Br 4p": {"electrons_per_atom": 5.7, "centre_eV": -2.0, "lower_mark_eV": -3.1, "upper_mark_eV": -1.0}}, "shares_within_0.3_eV_of_the_valence_band_top_percent": {"Br 4p": 52, "In 5s": 44, "Ba 5d": 2, "In 5p": 1, "the rest": 2}, "shares_within_0.3_eV_of_the_conduction_band_bottom_percent": {"In 5p": 74, "Ba 5d": 9, "Br 4p": 7, "the rest": 9}, "shares_of_the_highest_filled_state_percent": {"Br 4p": 52, "In 5s": 42, "Ba 5d": 2, "In 5p": 1, "the rest": 2}, "shares_of_the_lowest_empty_state_percent": {"In 5p": 76, "Ba 5d": 9, "Br 4p": 6, "the rest": 10}}, "ground_state": {"method": "r²SCAN+rVV10", "program": "our DFT code", "energy_above_hull_meV_per_atom": 58, "magnetic_order": "none"}, "notes_on_the_results": {"notes": ["Part of In 5p lies far down, among the s bands, which pull its lower mark down to −14.3 eV, and can pull its centre too, which comes out at −4.06 eV, so neither is given as a value.", "The highest energy at which Ba 5p holds most of the states is −11.93 eV, and the next band begins 7.70 eV above that."]}, "run_times": {"this_property": ["Our DFT code, r²SCAN+rVV10 single point with density of states, 2 runs (14 atoms, 48 k-points, 504-point k-mesh for the density of states): 29 to 69 s each on 16 vCPUs.", "Of these, the runs added for the analysis of the shells (methods run: r²SCAN+rVV10) used 18 vCPU-minutes.", "Of these, the runs added for the analysis of the band edges (methods run: r²SCAN+rVV10) used 7.7 vCPU-minutes.", "A calculation may also rest on runs that weren't added for it."]}}